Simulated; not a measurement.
{"material": "amorphous Hf₀.₈Ge₀.₂O₂ on Si", "family": "amorphous insulators on silicon, germanium and other cubic channels", "design": {"channel": "Si", "host": "Hf", "guest": "Ge", "share": 0.2, "nitrogen": 0}, "what": "one periodic stack of amorphous Hf₀.₈Ge₀.₂O₂ and Si(001), with two interfaces", "formula": "Hf32Ge8O96Si88", "method": "A stack is periodic, with two abrupt interfaces on Si(001), and has no native oxide, interlayer, hydrogen or fixed charge. The insulator has just enough extra anions to take the electrons of the faces' cut bonds. The insulator was melted and quenched between the faces by the learned potential PET-MAD, with every mass set to 25 u, under restraints that keep the channel whole, its back bonds free of anions, the anions apart and the film unpolarised. Then r²SCAN relaxed it for up to about eight steps at one k-point, with the channel's inner planes held, and lined up the two sides by the potentials at their atoms. The insulator's edges are medians over 6 cells of the glass alone, which PET-MAD quenched and r²SCAN relaxed. They are from PBE0 with 1/ε∞ of exact exchange, in one snapshot of PET-MAD's zero-point and 300 K vibrations. The channel's edges are HSE06's at r²SCAN's lattice, with the valence edge raised as spin–orbit coupling raises r²SCAN's. The code is our DFT code, but for the channel's lattice and spin–orbit shift and the glass's ε∞, which are VASP's.", "check_against_measurements": {"summary": "This method failed its check, against internal photoemission from one group on 12 channels and photoemission from seven groups on silicon. Between channels, a change in the insulator's conduction edge over the channel's valence edge was 0.68 eV off (root mean square), where 0.5 was allowed and predicting no change gives 0.70. A change of insulator was 0.69 eV off for electrons, against 0.64, and 0.87 for holes, against 0.92. Without silica, both were about twice as far off as predicting no change. Against internal photoemission, the conduction edges of insulators other than silica lay 0.5 eV too low on silicon, on average, and 0.5 eV too high on germanium. Barriers for holes were 0.7 eV too high on average, and Al₂O₃'s and HfO₂'s on silicon 0.9 to 2.3 eV too high. Nine of the alloy channels weren't compared, SiGe among them. The channel's gap, which the barrier for electrons subtracts, is unchecked, as are the density, the permittivity and the bonds.", "properties": {}}, "caveats": ["The potential feels no long-range field, and it sets where the ions near the interface end up, and so the interface's dipole. Melting eight pairs again in r²SCAN moved their mean barriers by up to 0.7 eV, and the standard errors leave that out.", "A stack has a gap if r²SCAN gives it over 0.3 eV at its one k-point. The others are averaged in, and the mean is unsound if they are the majority.", "By our own rule, a cell is partly crystallised if its cations' strongest Bragg peak is over half a perfect crystal's. Glassy ones have 0.15 to 0.4 of it, and some lie between.", "The hybrid's gaps of these glasses can miss those of real films by about 2 eV either way. Silica's is 9.9 eV against a measured 8.9 (Afanas'ev and Stesmans, 2000)."], "against_photoemission": "This very pair wasn't compared. In the check's HfO₂ on Si, the insulator's conduction edge over the channel's valence edge is 0.65 eV below the median of 3 series of measurements (whose values span 0.1 eV), and the barrier for holes is 1.12 eV above the median of 6 series of measurements (whose values span 0.6 eV). In the check's Hf₀.₉Si₀.₁O₂ on Si, the insulator's conduction edge over the channel's valence edge is 0.25 eV below one group's measured value, and the barrier for holes is 0.63 eV above one group's measured value. This design may miss by another amount.", "this_stack": {"electron_barrier_ev": 1.947, "hole_barrier_ev": 3.006, "r2scan_gap_at_one_k_point_ev": 0.36}, "mean_of_all_stacks": {"electron_barrier_ev": 1.753, "hole_barrier_ev": 3.199, "percent_with_a_gap": 60.0}, "partly_crystallised": false, "strongest_bragg_peak_of_the_cations": 0.263, "mean_atom_of_the_channel_faces": {"bonds_to_insulator_anions": 2.062, "bonds_to_insulator_cations": 0.0, "bonds_along_the_face": 0.0, "share_with_under_four_bonds": 0.0}, "largest_force_left_ev_angstrom": 0.064, "quench_ps": 14.1, "structure_from_learned_potential": {"lattice_angstrom": [[10.88, 0.0, 0.0], [0.0, 10.88, 0.0], [0.0, 0.0, 32.273]], "sites_fractional": [["Si", 0.9886, 0.9744, 0.418], ["Si", 0.2774, 0.2731, 0.4216], ["Si", 0.035, 0.533, 0.4289], ["Si", 0.2476, 0.7385, 0.4199], ["Si", 0.5219, 0.0066, 0.423], ["Si", 0.7215, 0.2251, 0.4252], ["Si", 0.4853, 0.4789, 0.4188], ["Si", 0.7794, 0.7702, 0.4222], ["Si", 0.1257, 0.3783, 0.383], ["Si", 0.3779, 0.1202, 0.3811], ["Si", 0.1317, 0.8725, 0.3764], ["Si", 0.3817, 0.6243, 0.3774], ["Si", 0.6274, 0.3688, 0.3789], ["Si", 0.8752, 0.1268, 0.3822], ["Si", 0.6319, 0.8718, 0.3794], ["Si", 0.882, 0.6213, 0.3819], ["Si", 0.0006, 0.2524, 0.3397], ["Si", 0.2522, 0.0032, 0.3369], ["Si", 0.0006, 0.7468, 0.337], ["Si", 0.2489, 0.5003, 0.3376], ["Si", 0.4996, 0.2468, 0.3372], ["Si", 0.7522, 0.0027, 0.3377], ["Si", 0.5046, 0.7514, 0.337], ["Si", 0.7525, 0.5, 0.339], ["Si", 0.125, 0.125, 0.295], ["Si", 0.375, 0.375, 0.295], ["Si", 0.125, 0.625, 0.295], ["Si", 0.375, 0.875, 0.295], ["Si", 0.625, 0.125, 0.295], ["Si", 0.875, 0.375, 0.295], ["Si", 0.625, 0.625, 0.295], ["Si", 0.875, 0.875, 0.295], ["Si", 0.0, 0.0, 0.2528], ["Si", 0.25, 0.25, 0.2528], ["Si", 0.0, 0.5, 0.2528], ["Si", 0.25, 0.75, 0.2528], ["Si", 0.5, 0.0, 0.2528], ["Si", 0.75, 0.25, 0.2528], ["Si", 0.5, 0.5, 0.2528], ["Si", 0.75, 0.75, 0.2528], ["Si", 0.125, 0.375, 0.2107], ["Si", 0.375, 0.125, 0.2107], ["Si", 0.125, 0.875, 0.2107], ["Si", 0.375, 0.625, 0.2107], ["Si", 0.625, 0.375, 0.2107], ["Si", 0.875, 0.125, 0.2107], ["Si", 0.625, 0.875, 0.2107], ["Si", 0.875, 0.625, 0.2107], ["Si", 0.0, 0.25, 0.1686], ["Si", 0.25, 0.0, 0.1686], ["Si", 0.0, 0.75, 0.1686], ["Si", 0.25, 0.5, 0.1686], ["Si", 0.5, 0.25, 0.1686], ["Si", 0.75, 0.0, 0.1686], ["Si", 0.5, 0.75, 0.1686], ["Si", 0.75, 0.5, 0.1686], ["Si", 0.125, 0.125, 0.1264], ["Si", 0.375, 0.375, 0.1264], ["Si", 0.125, 0.625, 0.1264], ["Si", 0.375, 0.875, 0.1264], ["Si", 0.625, 0.125, 0.1264], ["Si", 0.875, 0.375, 0.1264], ["Si", 0.625, 0.625, 0.1264], ["Si", 0.875, 0.875, 0.1264], ["Si", 0.0008, 0.9991, 0.0833], ["Si", 0.2526, 0.2494, 0.0839], ["Si", 0.9955, 0.5025, 0.0849], ["Si", 0.2557, 0.7467, 0.0842], ["Si", 0.5029, 0.9985, 0.0837], ["Si", 0.7527, 0.2492, 0.0841], ["Si", 0.4997, 0.4987, 0.0827], ["Si", 0.7525, 0.7508, 0.083], ["Si", 0.1229, 0.3778, 0.0457], ["Si", 0.3828, 0.1283, 0.0414], ["Si", 0.1323, 0.8737, 0.0431], ["Si", 0.3794, 0.6262, 0.039], ["Si", 0.6283, 0.372, 0.0414], ["Si", 0.8754, 0.1246, 0.0414], ["Si", 0.6318, 0.8783, 0.0405], ["Si", 0.8773, 0.6267, 0.0397], ["Si", 0.0028, 0.2548, 0.0023], ["Si", 0.282, 0.9763, 0.003], ["Si", 0.0295, 0.733, 0.0002], ["Si", 0.2243, 0.517, 0.0021], ["Si", 0.528, 0.2295, 0.9973], ["Si", 0.7366, 0.021, 0.9959], ["Si", 0.5104, 0.7543, 0.9971], ["Si", 0.7262, 0.5207, 0.0], ["O", 0.3151, 0.7814, 0.8916], ["O", 0.9411, 0.4564, 0.582], ["O", 0.5228, 0.4933, 0.8186], ["O", 0.2651, 0.8047, 0.556], ["Hf", 0.0864, 0.5861, 0.8561], ["O", 0.3807, 0.3774, 0.4328], ["Hf", 0.9185, 0.3828, 0.6359], ["O", 0.7442, 0.4845, 0.9501], ["O", 0.9174, 0.3408, 0.9734], ["O", 0.9888, 0.8003, 0.9588], ["Hf", 0.2217, 0.7384, 0.7685], ["O", 0.2157, 0.7089, 0.8315], ["O", 0.9928, 0.4891, 0.8965], ["O", 0.1067, 0.9147, 0.6975], ["Hf", 0.641, 0.3321, 0.8345], ["Hf", 0.6494, 0.5996, 0.5062], ["Hf", 0.2508, 0.8087, 0.6714], ["O", 0.1925, 0.9213, 0.7988], ["Hf", 0.4051, 0.9071, 0.922], ["O", 0.6599, 0.0071, 0.6699], ["O", 0.6293, 0.1237, 0.9831], ["O", 0.4608, 0.0148, 0.8065], ["Ge", 0.7634, 0.0009, 0.71], ["O", 0.0407, 0.262, 0.8217], ["O", 0.6935, 0.4913, 0.8723], ["Hf", 0.5454, 0.9507, 0.6229], ["O", 0.6897, 0.6171, 0.7581], ["Hf", 0.9241, 0.4105, 0.7991], ["O", 0.769, 0.7243, 0.9032], ["O", 0.1399, 0.6363, 0.4225], ["O", 0.7973, 0.9615, 0.9555], ["O", 0.0347, 0.9955, 0.885], ["Hf", 0.8714, 0.3788, 0.9142], ["O", 0.1823, 0.923, 0.6276], ["O", 0.1534, 0.1292, 0.5919], ["O", 0.4178, 0.8536, 0.6492], ["O", 0.8103, 0.4758, 0.5068], ["O", 0.7949, 0.9736, 0.8697], ["O", 0.1899, 0.6476, 0.7159], ["O", 0.7291, 0.7127, 0.4636], ["O", 0.071, 0.0195, 0.4564], ["Hf", 0.3249, 0.0295, 0.7618], ["Hf", 0.8919, 0.1274, 0.85], ["O", 0.9162, 0.546, 0.7379], ["O", 0.2625, 0.2386, 0.8942], ["Hf", 0.134, 0.1277, 0.9178], ["O", 0.2071, 0.6758, 0.6318], ["O", 0.0299, 0.7786, 0.7695], ["O", 0.7999, 0.6815, 0.5429], ["O", 0.4628, 0.5392, 0.9055], ["Ge", 0.5769, 0.1766, 0.7429], ["O", 0.9668, 0.2119, 0.9042], ["Hf", 0.6747, 0.6221, 0.8229], ["O", 0.7839, 0.244, 0.5579], ["O", 0.5142, 0.4675, 0.7208], ["O", 0.6743, 0.0462, 0.7551], ["O", 0.484, 0.9496, 0.4668], ["Hf", 0.9214, 0.1259, 0.5662], ["Hf", 0.3654, 0.3838, 0.9155], ["O", 0.5221, 0.2765, 0.7842], ["O", 0.1803, 0.18, 0.6702], ["O", 0.0116, 0.3281, 0.7495], ["O", 0.3225, 0.8573, 0.7343], ["O", 0.2532, 0.5033, 0.8714], ["Hf", 0.8859, 0.8574, 0.9111], ["Ge", 0.1688, 0.6971, 0.5806], ["Hf", 0.3838, 0.6264, 0.8527], ["Ge", 0.1449, 0.1116, 0.4927], ["O", 0.6198, 0.1173, 0.4298], ["O", 0.9339, 0.0407, 0.7988], ["O", 0.225, 0.2253, 0.4656], ["Ge", 0.7278, 0.3413, 0.5198], ["O", 0.5198, 0.9963, 0.883], ["O", 0.8847, 0.8749, 0.4326], ["O", 0.0324, 0.182, 0.5215], ["O", 0.1272, 0.6244, 0.9882], ["O", 0.7233, 0.8059, 0.8076], ["Ge", 0.2596, 0.2144, 0.6254], ["O", 0.5251, 0.7724, 0.9443], ["O", 0.1705, 0.5526, 0.5546], ["O", 0.8312, 0.3168, 0.8522], ["O", 0.5965, 0.4259, 0.5303], ["O", 0.2967, 0.7781, 0.4645], ["O", 0.2396, 0.3734, 0.7534], ["Ge", 0.2783, 0.419, 0.5536], ["Hf", 0.6984, 0.4501, 0.7216], ["Hf", 0.0513, 0.0509, 0.653], ["O", 0.2644, 0.4453, 0.961], ["O", 0.5152, 0.7105, 0.5234], ["O", 0.4374, 0.1199, 0.7245], ["Hf", 0.9502, 0.5667, 0.5351], ["O", 0.9141, 0.0653, 0.7033], ["Hf", 0.8426, 0.844, 0.5732], ["O", 0.0594, 0.4394, 0.6678], ["O", 0.7523, 0.2648, 0.4717], ["O", 0.5522, 0.7127, 0.8595], ["O", 0.2768, 0.0133, 0.8794], ["Hf", 0.2804, 0.9885, 0.5798], ["O", 0.1473, 0.1069, 0.7494], ["O", 0.386, 0.1116, 0.6162], ["O", 0.0213, 0.5254, 0.4779], ["O", 0.4904, 0.2849, 0.8703], ["O", 0.7445, 0.3919, 0.7826], ["O", 0.6203, 0.6273, 0.9876], ["O", 0.4703, 0.2925, 0.9568], ["O", 0.2849, 0.1836, 0.8046], ["O", 0.8453, 0.9831, 0.5366], ["Hf", 0.3928, 0.1368, 0.8524], ["O", 0.2727, 0.3645, 0.6073], ["Hf", 0.1661, 0.8742, 0.8586], ["O", 0.2573, 0.0069, 0.9533], ["Hf", 0.8557, 0.7081, 0.7644], ["O", 0.4591, 0.9463, 0.5643], ["O", 0.8651, 0.5968, 0.8189], ["O", 0.6832, 0.8568, 0.6014], ["Hf", 0.4147, 0.4397, 0.7679], ["O", 0.0136, 0.7306, 0.568], ["O", 0.7791, 0.4506, 0.6673], ["O", 0.6949, 0.1448, 0.8315], ["O", 0.5557, 0.5404, 0.456], ["O", 0.3947, 0.8777, 0.9897], ["Ge", 0.1427, 0.2488, 0.7777], ["Hf", 0.6442, 0.9636, 0.8319], ["O", 0.9411, 0.203, 0.627], ["Hf", 0.4067, 0.8432, 0.5103], ["O", 0.8368, 0.8652, 0.7296], ["Hf", 0.0915, 0.486, 0.7236], ["O", 0.9414, 0.9713, 0.6088], ["O", 0.3571, 0.6114, 0.7854], ["O", 0.0252, 0.7583, 0.8745], ["O", 0.0818, 0.5184, 0.7992], ["Hf", 0.6298, 0.6199, 0.9191], ["O", 0.6706, 0.2663, 0.7127], ["Hf", 0.0137, 0.9634, 0.7509], ["O", 0.0992, 0.1706, 0.9762], ["O", 0.2531, 0.022, 0.5184]]}, "structure_after_r2scan": {"lattice_angstrom": [[10.88, 0.0, 0.0], [0.0, 10.88, 0.0], [0.0, 0.0, 32.273]], "sites_fractional": [["Si", 0.9842, 0.9719, 0.4193], ["Si", 0.2714, 0.2732, 0.421], ["Si", 0.0327, 0.5325, 0.4281], ["Si", 0.2441, 0.7399, 0.4215], ["Si", 0.5178, 0.0096, 0.4242], ["Si", 0.7184, 0.2268, 0.427], ["Si", 0.4787, 0.4791, 0.4201], ["Si", 0.7735, 0.77, 0.4217], ["Si", 0.1227, 0.3798, 0.3816], ["Si", 0.3748, 0.1209, 0.381], ["Si", 0.1293, 0.8733, 0.3769], ["Si", 0.3785, 0.6261, 0.378], ["Si", 0.6256, 0.3714, 0.3802], ["Si", 0.8735, 0.1285, 0.3835], ["Si", 0.6272, 0.8739, 0.3795], ["Si", 0.8796, 0.6216, 0.3814], ["Si", 0.999, 0.2511, 0.3396], ["Si", 0.251, 0.0021, 0.3371], ["Si", 0.0003, 0.7467, 0.3376], ["Si", 0.2486, 0.5013, 0.338], ["Si", 0.4997, 0.2473, 0.3383], ["Si", 0.7512, 0.0031, 0.3387], ["Si", 0.5028, 0.7509, 0.3373], ["Si", 0.7512, 0.4993, 0.339], ["Si", 0.125, 0.125, 0.295], ["Si", 0.375, 0.375, 0.295], ["Si", 0.125, 0.625, 0.295], ["Si", 0.375, 0.875, 0.295], ["Si", 0.625, 0.125, 0.295], ["Si", 0.875, 0.375, 0.295], ["Si", 0.625, 0.625, 0.295], ["Si", 0.875, 0.875, 0.295], ["Si", 0.0, 0.0, 0.2528], ["Si", 0.25, 0.25, 0.2528], ["Si", 0.0, 0.5, 0.2528], ["Si", 0.25, 0.75, 0.2528], ["Si", 0.5, 0.0, 0.2528], ["Si", 0.75, 0.25, 0.2528], ["Si", 0.5, 0.5, 0.2528], ["Si", 0.75, 0.75, 0.2528], ["Si", 0.125, 0.375, 0.2107], ["Si", 0.375, 0.125, 0.2107], ["Si", 0.125, 0.875, 0.2107], ["Si", 0.375, 0.625, 0.2107], ["Si", 0.625, 0.375, 0.2107], ["Si", 0.875, 0.125, 0.2107], ["Si", 0.625, 0.875, 0.2107], ["Si", 0.875, 0.625, 0.2107], ["Si", 0.0, 0.25, 0.1686], ["Si", 0.25, 0.0, 0.1686], ["Si", 0.0, 0.75, 0.1686], ["Si", 0.25, 0.5, 0.1686], ["Si", 0.5, 0.25, 0.1686], ["Si", 0.75, 0.0, 0.1686], ["Si", 0.5, 0.75, 0.1686], ["Si", 0.75, 0.5, 0.1686], ["Si", 0.125, 0.125, 0.1264], ["Si", 0.375, 0.375, 0.1264], ["Si", 0.125, 0.625, 0.1264], ["Si", 0.375, 0.875, 0.1264], ["Si", 0.625, 0.125, 0.1264], ["Si", 0.875, 0.375, 0.1264], ["Si", 0.625, 0.625, 0.1264], ["Si", 0.875, 0.875, 0.1264], ["Si", 0.9981, 0.0011, 0.0837], ["Si", 0.2502, 0.251, 0.0842], ["Si", 0.9934, 0.5033, 0.0851], ["Si", 0.2529, 0.7483, 0.0844], ["Si", 0.5002, 0.9996, 0.0837], ["Si", 0.7509, 0.2501, 0.0843], ["Si", 0.4974, 0.5003, 0.0831], ["Si", 0.7502, 0.7517, 0.0829], ["Si", 0.1195, 0.3779, 0.0458], ["Si", 0.3765, 0.128, 0.0413], ["Si", 0.1251, 0.873, 0.0434], ["Si", 0.3748, 0.6261, 0.0392], ["Si", 0.6227, 0.3711, 0.0418], ["Si", 0.8712, 0.1243, 0.0412], ["Si", 0.6266, 0.8775, 0.0402], ["Si", 0.8721, 0.6249, 0.0394], ["Si", 0.9973, 0.2562, 0.003], ["Si", 0.2742, 0.9748, 0.004], ["Si", 0.0231, 0.7316, 0.0008], ["Si", 0.2189, 0.5182, 0.003], ["Si", 0.5217, 0.229, 0.9981], ["Si", 0.7301, 0.0212, 0.997], ["Si", 0.5031, 0.7537, 0.9975], ["Si", 0.7182, 0.5196, 0.0004], ["O", 0.2968, 0.776, 0.8925], ["O", 0.9237, 0.4746, 0.5812], ["O", 0.5002, 0.4877, 0.8188], ["O", 0.2553, 0.8155, 0.5571], ["Hf", 0.0742, 0.5806, 0.8576], ["O", 0.3749, 0.3759, 0.4327], ["Hf", 0.8849, 0.3846, 0.6319], ["O", 0.7318, 0.4797, 0.9504], ["O", 0.9123, 0.3426, 0.9737], ["O", 0.9775, 0.7975, 0.9594], ["Hf", 0.2005, 0.731, 0.7682], ["O", 0.1997, 0.705, 0.8314], ["O", 0.9745, 0.4797, 0.8945], ["O", 0.0848, 0.9104, 0.6976], ["Hf", 0.6222, 0.3272, 0.8348], ["Hf", 0.6378, 0.6064, 0.5071], ["Hf", 0.2332, 0.8082, 0.6718], ["O", 0.1703, 0.9162, 0.7985], ["Hf", 0.3884, 0.9009, 0.9227], ["O", 0.6458, 0.0014, 0.6692], ["O", 0.6244, 0.125, 0.9837], ["O", 0.4392, 0.0099, 0.8067], ["Ge", 0.7452, 0.9991, 0.7108], ["O", 0.0199, 0.2552, 0.8221], ["O", 0.6735, 0.4885, 0.8716], ["Hf", 0.5418, 0.9212, 0.6246], ["O", 0.6673, 0.6137, 0.7569], ["Hf", 0.9032, 0.4075, 0.8009], ["O", 0.7528, 0.7227, 0.9049], ["O", 0.1364, 0.6382, 0.4243], ["O", 0.7892, 0.9622, 0.956], ["O", 0.0175, 0.9891, 0.8855], ["Hf", 0.8568, 0.3706, 0.9153], ["O", 0.1801, 0.9372, 0.6308], ["O", 0.1124, 0.1261, 0.5908], ["O", 0.4068, 0.8379, 0.652], ["O", 0.8002, 0.4839, 0.5042], ["O", 0.7769, 0.9664, 0.8701], ["O", 0.1666, 0.64, 0.7157], ["O", 0.715, 0.7115, 0.4616], ["O", 0.0653, 0.0086, 0.459], ["Hf", 0.3048, 0.0247, 0.7625], ["Hf", 0.8729, 0.1218, 0.8506], ["O", 0.8935, 0.5411, 0.738], ["O", 0.2477, 0.2343, 0.8955], ["Hf", 0.1193, 0.1223, 0.9184], ["O", 0.1825, 0.6821, 0.6303], ["O", 0.0092, 0.7723, 0.7695], ["O", 0.79, 0.6901, 0.5399], ["O", 0.4476, 0.5365, 0.9057], ["Ge", 0.5552, 0.1731, 0.7427], ["O", 0.95, 0.2045, 0.905], ["Hf", 0.6526, 0.6165, 0.8217], ["O", 0.7868, 0.2617, 0.5606], ["O", 0.492, 0.4619, 0.7214], ["O", 0.653, 0.0433, 0.7547], ["O", 0.4777, 0.9575, 0.4684], ["Hf", 0.9154, 0.1283, 0.5677], ["Hf", 0.3538, 0.3795, 0.9163], ["O", 0.5015, 0.2705, 0.7847], ["O", 0.1501, 0.1927, 0.6684], ["O", 0.9886, 0.3251, 0.7507], ["O", 0.3001, 0.8524, 0.7345], ["O", 0.2391, 0.4976, 0.8719], ["Hf", 0.8724, 0.8537, 0.9121], ["Ge", 0.1547, 0.7078, 0.5787], ["Hf", 0.3675, 0.6222, 0.853], ["Ge", 0.1336, 0.1141, 0.4924], ["O", 0.6173, 0.1185, 0.4301], ["O", 0.9145, 0.0344, 0.7996], ["O", 0.2128, 0.2253, 0.464], ["Ge", 0.7236, 0.3496, 0.5209], ["O", 0.5011, 0.9922, 0.8834], ["O", 0.8798, 0.8723, 0.4331], ["O", 0.0169, 0.1845, 0.5192], ["O", 0.1238, 0.6263, 0.9879], ["O", 0.7036, 0.8009, 0.8069], ["Ge", 0.2119, 0.2324, 0.6211], ["O", 0.5099, 0.7669, 0.9446], ["O", 0.1534, 0.5696, 0.5489], ["O", 0.8109, 0.311, 0.8532], ["O", 0.5935, 0.4339, 0.5338], ["O", 0.2928, 0.7819, 0.4659], ["O", 0.2167, 0.3687, 0.7536], ["Ge", 0.246, 0.4268, 0.5484], ["Hf", 0.6768, 0.4475, 0.7212], ["Hf", 0.0305, 0.0523, 0.6554], ["O", 0.2563, 0.4435, 0.962], ["O", 0.5074, 0.7231, 0.5249], ["O", 0.4159, 0.1145, 0.7247], ["Hf", 0.9392, 0.5753, 0.5326], ["O", 0.8948, 0.065, 0.705], ["Hf", 0.8339, 0.845, 0.5738], ["O", 0.0219, 0.4369, 0.6666], ["O", 0.7443, 0.2648, 0.4742], ["O", 0.5332, 0.7115, 0.8586], ["O", 0.258, 0.0083, 0.8797], ["Hf", 0.2691, 0.0044, 0.5816], ["O", 0.1275, 0.1035, 0.7488], ["O", 0.3468, 0.1513, 0.6098], ["O", 0.0144, 0.5166, 0.4767], ["O", 0.4729, 0.2797, 0.8705], ["O", 0.7232, 0.3905, 0.7833], ["O", 0.6127, 0.6265, 0.9876], ["O", 0.4632, 0.2916, 0.9573], ["O", 0.2629, 0.1786, 0.8052], ["O", 0.8267, 0.9896, 0.5397], ["Hf", 0.3731, 0.1326, 0.8529], ["O", 0.2061, 0.3801, 0.6005], ["Hf", 0.1486, 0.8689, 0.8588], ["O", 0.244, 0.002, 0.9541], ["Hf", 0.8337, 0.705, 0.7644], ["O", 0.4496, 0.9549, 0.57], ["O", 0.841, 0.5941, 0.818], ["O", 0.6777, 0.8267, 0.605], ["Hf", 0.3923, 0.4342, 0.7681], ["O", 0.0014, 0.7435, 0.5651], ["O", 0.7515, 0.4526, 0.6659], ["O", 0.676, 0.1384, 0.8322], ["O", 0.5382, 0.5408, 0.4593], ["O", 0.3871, 0.8775, 0.9901], ["Ge", 0.121, 0.2447, 0.7777], ["Hf", 0.6253, 0.9574, 0.8334], ["O", 0.9163, 0.2042, 0.6284], ["Hf", 0.3971, 0.8533, 0.512], ["O", 0.8178, 0.8628, 0.7298], ["Hf", 0.0636, 0.4798, 0.7218], ["O", 0.9274, 0.968, 0.6114], ["O", 0.3375, 0.6065, 0.7848], ["O", 0.0102, 0.7519, 0.8755], ["O", 0.0597, 0.5149, 0.8012], ["Hf", 0.6162, 0.6146, 0.9197], ["O", 0.6501, 0.2637, 0.7132], ["Hf", 0.9947, 0.9577, 0.7519], ["O", 0.0918, 0.1714, 0.9762], ["O", 0.2449, 0.0326, 0.5199]]}, "definitions": "The barrier for holes is the channel's valence edge less the insulator's, and that for electrons is the insulator's conduction edge less the channel's. By our own rule, the glass's valence edge passes over one filled level for every 20 anions, which in oxides usually puts it 0.2 to 0.7 eV under the highest, and with nitrogen can put it further. Its conduction edge passes over up to as many empty levels that are spread over fewer than ten atoms.", "run_times": ["r²SCAN and HSE06 on the channel's crystal in our DFT code (8 atoms): 26 s on 16 vCPUs (Intel Xeon).", "melt, quench and vibrations of the glass with PET-MAD, 6 runs (105 atoms): 1,122 to 1,193 s each on 4 vCPUs (Intel Xeon).", "r²SCAN relaxation of the glass in our DFT code, 6 runs (105 atoms): 299 to 1,637 s each on 16 vCPUs (Intel Xeon).", "levels of the glass in our DFT code, once with HSE06 and twice with dielectric-dependent PBE0, 6 runs (105 atoms): 559 to 3,301 s each on 16 vCPUs (Intel Xeon).", "melt and quench of the insulator on the channel with PET-MAD, 10 runs (224 atoms): 444 to 1,572 s each on 16 vCPUs (AMD EPYC, Intel Xeon).", "r²SCAN relaxation of the stack in our DFT code, 10 runs (224 atoms): 157 to 998 s each on 16 vCPUs (AMD EPYC, Intel Xeon)."]}